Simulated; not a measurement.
{"formula": "LaPdAgAl2", "space_group": "P4/nmm", "property": "plasma frequency and Fermi velocity", "method": {"name": "r²SCAN", "program": "The DFT code and BoltzTraP2 26.3.1", "known_error": "In our tests on 28 metals, its plasma frequencies missed the measured ones by 13% in the median and were mostly too high, most of all in the magnets Fe and FeSn, at 1.7 and 2.6 times the measured."}, "notes": ["BoltzTraP2 interpolated the bands from 1560 irreducible k-points. The sums over the Fermi surface are at 300 K, without spin–orbit coupling. The plasma frequency is Drude's, unscreened. All electrons are taken to have one mean free path λ, which isn't calculated. Correlations that make electrons heavier are left out."], "structure": {"origin_choice": 2, "cell": {"a": 4.422, "c": 10.533}, "sites": [["La", "2c", 0.25, 0.25, 0.2442], ["Pd", "2a", 0.75, 0.25, 0], ["Ag", "2c", 0.25, 0.25, 0.6376], ["Al", "2b", 0.75, 0.25, 0.5], ["Al", "2c", 0.25, 0.25, 0.8873]], "relaxed_in": "r²SCAN", "starting_structure": "a calculated one from the Open Quantum Materials Database"}, "values": {"plasma_frequency_eV": 4.42, "rms_fermi_velocity_1e5_m_per_s": 4.96, "resistivity_times_mean_free_path_1e-16_ohm_m2": 13.4, "lowest_plasma_frequency_eV": 3.31, "highest_plasma_frequency_eV": 4.88, "resistivity_times_mean_free_path_along_best_axis_1e-16_ohm_m2": 10.8, "resistivity_times_mean_free_path_along_worst_axis_1e-16_ohm_m2": 25.7}, "ground_state": {"method": "r²SCAN", "program": "dft", "energy_above_hull_meV_per_atom": 56, "magnetic_order": "none"}, "notes_on_the_results": {"notes": ["The plasma frequency is 4.88 eV in the ab plane and 3.31 along c, with a root mean square of 4.42. On their own k-mesh, these sums have 0.63 states per eV and atom at the Fermi level.", "The resistivity times λ is 10.8 × 10⁻¹⁶ Ω m² in the ab plane and 25.7 along c, with a harmonic mean of 13.4."]}, "run_times": {"this_property": ["r²SCAN single point with band energies (10 atoms, 256 k-points, bands at 50 k-points): 18 s on 4 vCPUs (AMD EPYC).", "r²SCAN single point with band energies, 9 runs (10 atoms, 256 k-points): from 6 s (bands at 252 k-points) to 20 s (bands at 780 k-points) on 16 vCPUs (AMD EPYC), summing to 2.1 min.", "BoltzTraP2, band interpolation and Boltzmann transport, 5 runs (10 atoms, 8 bands): from 5 s (50 irreducible k-points) to 19 s (1,560 irreducible k-points) on 4 vCPUs (AMD EPYC), summing to 45 s.", "Together these used 38 vCPU-minutes."]}}